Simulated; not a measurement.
{"material": "amorphous Nb₂O₅", "defect": "interstitial Cl", "method": "These results are calculated by density functional theory, in the hybrid HSE06 unless a key names another functional. The film is modelled by 6 periodic cells, with no surface, which were chosen from 8 for a low energy and a wide gap. First the learned potential PET-MAD-S 1.6 quenched them from the melt at about 60 K/ps, with springs to keep hot anions from pairing. r²SCAN then aged each by keeping whichever of over 100 local disturbances lowered it, and r²SCAN+rVV10 relaxed it to zero stress. Plain r²SCAN then relaxed its atoms once more. Each site is a random hollow of a cell. The film only relaxes about the defect, and isn't melted or annealed with it, so an impurity that was there during growth may be bonded otherwise. The search can move the defect by a bond or more, and to another place at each charge. Our plane-wave PAW DFT code relaxed each charge at fixed volume and spin, first in r²SCAN (500 eV) from distorted starts and from the neighbouring charges' structures, and then in HSE06 (450 eV) from the best of those, at Γ. Spin–orbit coupling and zero-point motion are left out. Charged cells have Kumagai and Oba's correction, and vertical levels that of Gake et al., both in our own code, with the film's dielectric constants from perturbation theory in r²SCAN, at Γ in one to three of its cells.", "known_error": "In our tests, mostly on vacancies, H and main-group guests in oxides and nitrides, a site's thermodynamic level in HSE06 moved by 0.05 eV in VASP at the same structures (root mean square), by 0.2 in a cell four times as large, and by 0.2 with 60% more starts, which moved a mean of six sites by 0.1. Most hardly moved, and a few by 1 eV or more. Those starts moved HSE06's vertical levels by 0.4 eV, and formation energies in both HSE06 and r²SCAN by 0.2, apart from two sites in Si₃N₄. Where we compared them, HSE06's gaps of such cells lay from about 1.5 eV under measured ones (SiO₂ and AlN) to about 1 over (Nb₂O₅), so whether a level near an edge is in a real film's gap isn't settled.", "check_against_measurements": "In HSE06, eleven vertical levels in amorphous oxides were 0.9 eV from measured absorption, photoemission and detrapping energies (root mean square), which misses our bar of 0.6, though an absorption also has the attraction that these leave out. The error in a change was 1.2 eV, against 2.1 for predicting none. HSE06's thermodynamic levels in two silicate glasses failed against redox potentials in melts: under 80% of pairs were in order, and changes were worse than predicting none. A melt compensates each charge and these cells don't, and the errors follow the defect's charge, by about 1 eV for each unit.", "warnings": ["Some of these results are doubtful; see the notes after them."], "definitions": "A level is the Fermi level at which two relaxed charges are equal in energy, whatever barrier lies between them. A vertical level keeps the atoms of its first charge, and has no attraction between electron and hole. Each method's edges are its own highest filled and lowest empty levels of the same cell with nothing added. They can be tail states, and they and the film's own traps can lie on the miscoordinated atoms that a fast quench leaves. U is the level at which a charge gains an electron less that at which it loses one. It is given only at sites where every carrier is on or beside the defect, so its mean needn't be the difference of the mean levels. A carrier counts as spread if under about half of it lies in a sphere of 15 atoms' volume. So small a cell can't hold a shallow, hydrogen-like state. A state with no unpaired electron is spin-restricted. Each method has its own state of each charge, which is the lowest that it found, except that one with a spread carrier has to be 0.7 eV lower to count, and one with a carrier trapped elsewhere 0.5 eV. Charges that weren't tried can be lower, as the film itself can trap further carriers. A bond is any contact within 0.45 Å of the covalent radii's sum that no third atom bridges at over 80°. Formation energies have the Fermi level at the method's own valence edge, and exchange atoms with Cl₂ molecules. They leave out what the glass itself gained, where undoing the defect shows a gain. An atom's spin or share is that in its Voronoi cell.", "charges_tried": ["+1", "0", "−1"], "site": "4 of 6", "place_angstrom": [8.45, 5.38, 11.21], "the_host_cells_atoms_by_number_of_bonds_in_r2scan": {"Nb": {"5": 10, "6": 20}, "O": {"2": 56, "3": 18, "4": 1}}, "structure_before_relaxing_made_from_the_r2scan_host": {"lattice_angstrom": [[11.146, -0.055, -0.08], [-0.055, 11.798, -0.099], [-0.082, -0.099, 11.873]], "positions_angstrom": {"Nb1": [10.47, 2.58, 9.52], "Nb2": [3.68, 3.13, -0.03], "Nb3": [6.65, 0.6, 6.44], "Nb4": [0.26, 9.41, 7.47], "Nb5": [9.34, 5.57, 2.59], "Nb6": [10.39, 7.79, 9.98], "Nb7": [5.37, 7.51, 9.48], "Nb8": [9.34, 8.76, 0.7], "Nb9": [3.93, 10.33, 2.14], "Nb10": [6.55, 10.57, 11.23], "Nb11": [3.1, 10.38, 9.17], "Nb12": [10.72, 11.57, 2.55], "Nb13": [5.12, 1.11, 9.78], "Nb14": [1.64, 2.27, 4.47], "Nb15": [2.14, 8.48, 4.59], "Nb16": [8.11, 5.39, 8.42], "Nb17": [1.86, 1.75, 8.07], "Nb18": [5.87, 4.78, 1.79], "Nb19": [5.63, 8.73, 5.91], "Nb20": [1.47, 5.82, 3.43], "Nb21": [4.78, 4.15, 8.22], "Nb22": [3.64, 6.84, 0.79], "Nb23": [1.7, 0.52, 11.79], "Nb24": [6.46, 5.13, 5.18], "Nb25": [0.69, 5.01, 11.75], "Nb26": [6.64, 7.96, 3.22], "Nb27": [9.17, 11.28, 8.78], "Nb28": [8.69, 2.43, 3.81], "Nb29": [9.97, 0.53, 5.99], "Nb30": [5.19, 1.92, 3.35], "O31": [2.79, 11.34, 1.15], "O32": [0.78, 3.27, 8.57], "O33": [10.88, 1.05, 7.68], "O34": [3.73, 1.15, 11.25], "O35": [7.71, 8.61, 1.93], "O36": [5.5, 10.5, 0.78], "O37": [5.22, 9.15, 3.36], "O38": [7.05, 2.05, 2.93], "O39": [9.3, 6.78, 8.54], "O40": [10.98, 8.51, 11.62], "O41": [3.54, 8.6, 1.35], "O42": [7.61, 10.67, 9.28], "O43": [3.34, 0.56, 8.66], "O44": [4.88, 2.85, 1.57], "O45": [8.71, 8.02, 10.79], "O46": [10.67, 11.26, 4.52], "O47": [3.74, 8.68, 8.97], "O48": [4.46, 7.05, 11.06], "O49": [5.46, 6.65, 2.04], "O50": [0.68, 8.82, 5.71], "O51": [0.25, 0.19, 0.81], "O52": [9.5, 3.63, 2.65], "O53": [5.95, 8.1, 7.56], "O54": [1.2, 4.05, 4.24], "O55": [2.27, 4.12, 11.06], "O56": [5.87, 1.33, 8.02], "O57": [7.53, 4.72, 1.22], "O58": [9.52, 0.96, 10.0], "O59": [4.6, 4.92, 0.31], "O60": [10.79, 3.33, 11.17], "O61": [5.64, 4.2, 3.63], "O62": [5.65, 6.83, 4.95], "O63": [2.4, 6.55, 4.9], "O64": [10.42, 2.09, 4.99], "O65": [6.57, 4.01, 8.55], "O66": [7.74, 6.12, 3.52], "O67": [3.76, 8.74, 5.72], "O68": [7.66, 5.62, 6.64], "O69": [9.22, 3.83, 8.86], "O70": [1.75, 1.43, 6.16], "O71": [8.4, 0.6, 7.42], "O72": [2.17, 2.29, 0.83], "O73": [9.35, 0.8, 2.59], "O74": [4.86, 10.95, 9.82], "O75": [3.19, 3.01, 7.8], "O76": [5.92, 10.69, 6.22], "O77": [4.64, 3.03, 10.05], "O78": [1.69, 10.52, 7.75], "O79": [6.51, 0.75, 10.94], "O80": [1.98, 6.66, 0.03], "O81": [2.07, 10.57, 10.63], "O82": [9.48, 6.91, 1.29], "O83": [2.92, 5.59, 2.27], "O84": [1.12, 1.07, 3.18], "O85": [2.67, 10.02, 3.59], "O86": [4.35, 5.82, 8.65], "O87": [4.84, 0.18, 3.02], "O88": [6.87, 6.36, 9.53], "O89": [1.31, 7.75, 3.05], "O90": [8.31, 10.37, 0.1], "O91": [0.3, 5.17, 1.65], "O92": [8.21, 0.77, 5.09], "O93": [1.15, 1.26, 10.05], "O94": [5.22, 4.37, 6.32], "O95": [7.29, 8.69, 4.86], "O96": [10.28, 9.82, 2.03], "O97": [6.2, 8.87, 10.42], "O98": [3.42, 2.43, 4.03], "O99": [10.58, 6.01, 3.82], "O100": [10.81, 5.98, 10.52], "O101": [10.35, 9.77, 9.21], "O102": [9.87, 10.46, 6.92], "O103": [5.71, 1.64, 5.25], "O104": [7.9, 3.68, 4.92], "O105": [0.57, 7.92, 8.5], "Cl106": [8.45, 5.38, 11.21]}}, "gap_in_hse06_ev": 4.3, "gap_in_r2scan_ev": 3.21, "levels": [{"charges": "+1/0", "above_valence_edge_in_hse06_ev": 2.44, "below_conduction_edge_in_hse06_ev": 1.86, "above_valence_edge_in_r2scan_ev": 1.53}, {"charges": "0/−1", "above_valence_edge_in_hse06_ev": 1.71, "below_conduction_edge_in_hse06_ev": 2.59, "above_valence_edge_in_r2scan_ev": 0.99}, {"charges": "+1/−1", "above_valence_edge_in_hse06_ev": 2.08, "below_conduction_edge_in_hse06_ev": 2.22, "above_valence_edge_in_r2scan_ev": 1.26}], "vertical_levels": [{"from_charge": "0", "to_charge": "+1", "above_valence_edge_in_hse06_ev": -0.1, "below_conduction_edge_in_hse06_ev": 4.4, "notes_on_hse06": ["Here it lies within the valence band."]}, {"from_charge": "0", "to_charge": "−1", "above_valence_edge_in_hse06_ev": 3.6, "below_conduction_edge_in_hse06_ev": 0.7}, {"from_charge": "−1", "to_charge": "0", "above_valence_edge_in_hse06_ev": 0.1, "below_conduction_edge_in_hse06_ev": 4.2}], "u_by_charge_in_hse06_ev": {"0": -0.73}, "states_in_hse06": [{"charge": "+1", "unpaired_electrons": 0, "carriers": "on or beside the defect", "lowest_of_the_charges_tried_at_fermi_levels": "below 2.08 eV", "formation_energy_in_hse06_ev": -1.27, "formation_energy_in_r2scan_ev": -0.74, "correction_included_in_hse06_ev": 0.19, "bonds_of_the_added_Cl": "O at 1.68 Å", "new_bonds_between_anions": ["O57–Cl106 at 1.68 Å"], "unpaired_electrons_tried_in_either_method": [0, 2], "starts": {"HSE06": 1, "r²SCAN": 25}, "largest_force_ev_per_angstrom": 0.021, "relaxed_positions_of_atoms_that_moved_over_0.15_angstrom": {"Nb5": [9.52, 5.65, 2.67], "O57": [7.61, 4.74, 1.05], "O99": [10.7, 6.08, 3.93], "Cl106": [7.56, 3.3, 11.92]}}, {"charge": "0", "unpaired_electrons": 1, "carriers": "on or beside the defect", "formation_energy_in_hse06_ev": 1.18, "formation_energy_in_r2scan_ev": 0.79, "bonds_of_the_added_Cl": "Nb at 2.53 Å", "atoms_with_most_spin": [{"atom": "Cl106", "spin": 0.49}, {"atom": "O57", "spin": 0.48, "from_the_added_atom_angstrom": 2.3, "bonds": "Nb at 1.87, Nb at 2.28 Å"}], "unpaired_electrons_tried_in_either_method": [1], "starts": {"HSE06": 1, "r²SCAN": 24}, "largest_force_ev_per_angstrom": 0.035, "relaxed_positions_of_atoms_that_moved_over_0.15_angstrom": {"Nb5": [9.45, 5.72, 2.73], "Nb18": [5.97, 4.7, 1.69], "O52": [9.46, 3.77, 2.77], "O57": [7.72, 5.22, 1.34], "O61": [5.74, 4.29, 3.53], "O66": [7.9, 6.23, 3.68], "O73": [9.4, 0.96, 2.6], "O82": [9.7, 7.1, 1.5], "O96": [10.23, 9.96, 2.03], "O99": [10.73, 6.04, 3.96], "Cl106": [7.3, 3.31, 11.9]}}, {"charge": "−1", "unpaired_electrons": 0, "lowest_of_the_charges_tried_at_fermi_levels": "above 2.08 eV", "formation_energy_in_hse06_ev": 2.89, "formation_energy_in_r2scan_ev": 1.78, "correction_included_in_hse06_ev": -0.11, "bonds_of_the_added_Cl": "Nb at 2.46, Nb at 3.00 Å", "unpaired_electrons_tried_in_either_method": [0, 2], "starts": {"HSE06": 2, "r²SCAN": 16}, "largest_force_ev_per_angstrom": 0.038, "relaxed_positions_of_atoms_that_moved_over_0.15_angstrom": {"Nb5": [9.38, 5.72, 2.76], "Nb16": [7.96, 5.29, 8.47], "Nb18": [6.04, 4.7, 1.67], "Nb20": [1.52, 5.85, 3.59], "Nb21": [4.62, 4.12, 8.12], "O39": [9.17, 6.64, 8.69], "O44": [4.73, 2.84, 1.69], "O45": [8.68, 7.88, 10.92], "O47": [3.61, 8.62, 9.03], "O52": [9.52, 3.78, 2.84], "O54": [1.36, 4.05, 4.34], "O57": [7.76, 5.14, 1.52], "O61": [5.77, 4.31, 3.53], "O65": [6.39, 3.95, 8.46], "O66": [7.92, 6.29, 3.8], "O69": [9.1, 3.74, 8.9], "O70": [1.63, 1.32, 6.17], "O73": [9.4, 0.97, 2.59], "O74": [4.82, 10.92, 9.65], "O75": [3.04, 3.01, 7.57], "O77": [4.34, 2.97, 9.83], "O79": [6.49, 0.6, 10.79], "O82": [9.73, 7.07, 1.52], "O83": [2.97, 5.72, 2.42], "O88": [6.71, 6.25, 9.52], "O96": [10.24, 9.98, 2.0], "O98": [3.52, 2.34, 4.17], "O99": [10.72, 6.03, 3.96], "O105": [0.35, 7.82, 8.38], "Cl106": [6.66, 3.24, 11.62]}}], "notes_on_the_results": {"warnings": ["A later check found that this learned potential's quench tends to leave Nb₂O₅ too open. We haven't tested how that affects the defects."]}}